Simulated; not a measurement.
{"formula": "Cu2ZnSnTeSe3", "space_group": "Cm", "property": "band gap", "method": {"name": "HSE06, without phonons or spin–orbit coupling, but for the values that name the coupling", "program": "dft", "known_error": "In our tests on 80 compounds of Cu or Ag, HSE06 missed the measured gap by 0.35 eV on average, and was usually too narrow."}, "notes": ["The change that spin–orbit coupling makes to the gap is from HSE06 made self-consistent with it.", "The remaining notes are on the crystal's structure and ground state.", "r²SCAN+rVV10 puts Cu's and Ag's filled d levels too high, so such a compound's gap is typically 0.6 to 1.1 eV too narrow, and can close."], "caution": "Some of these results are doubtful; see the notes after them.", "values": {"band_gap_eV": 0.53, "gap_type": "direct", "valence_top_at": "Γ", "conduction_bottom_at": "Γ", "least_direct_gap_eV": 0.53, "band_gap_with_spin_orbit_eV": 0.44, "least_direct_gap_with_spin_orbit_eV": 0.44}, "structure": {"cell": {"a": 8.192, "b": 8.128, "c": 7.076, "beta": 125.21}, "sites": [["Cu", "4b", 0, 0.2362, 0], ["Zn", "2a", 0.5027, 0, 0.5233], ["Sn", "2a", 0.0185, 0, 0.5169], ["Te", "2a", 0.6073, 0, 0.2358], ["Se", "2a", 0.1361, 0, 0.2477], ["Se", "4b", 0.1408, 0.258, 0.7822]], "relaxed_in": "r²SCAN+rVV10", "starting_structure": "a calculated one from the Open Quantum Materials Database"}, "ground_state": {"method": "r²SCAN+rVV10", "program": "dft", "energy_above_hull_meV_per_atom": 30, "band_gap_eV": 0.0, "band_gap_with_spin_orbit_eV": 0.0, "magnetic_order": "none"}, "notes_on_the_results": {"notes": ["The structure was relaxed as a metal's, since r²SCAN+rVV10 leaves it no gap.", "In so narrow a gap the coupling may have inverted the bands, which this calculation doesn't check."]}, "run_times": {"this_property": ["HSE06 single point with band energies, 6 runs (8 atoms): from 27 s (45 k-points, bands at 4 k-points) to 34 s (75 k-points, bands at 5 k-points) on 16 vCPUs (AMD EPYC), summing to 3.1 min.", "HSE06 single point, 3 runs (8 atoms): from 51 s (45 k-points) to 52 s (60 k-points) on 16 vCPUs (AMD EPYC), summing to 2.6 min.", "HSE06+SOC single point with band energies, 2 runs (8 atoms, 60 k-points): 2.3 min (bands at 5 k-points) and 2.6 min (bands at 2 k-points) on 32 vCPUs (AMD EPYC).", "Together these used 4.2 vCPU-hours."]}}